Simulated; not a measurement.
{"formula": "Cs2CdI3Cl", "space_group": "Immm", "property": "orbital make-up of the electronic states", "method": {"name": "r²SCAN+rVV10, with Löwdin's projections of the states", "program": "our DFT code", "known_error": "In our tests on 61 crystals, our DFT code and VASP agreed within 0.05 eV on a centre and 1 point on a share nine times in ten, but another choice of orbitals often changes a share by 10 to 60% of itself, and typically moves a centre by 0.1 eV, or by 0.3 for an early metal's d and 0.7 for a metal's p."}, "notes": ["Our DFT code projects the states on free atoms' orbitals, made orthogonal by Löwdin's method, and our own script averages over energy, so counts and shares are approximate.", "A shell's centre is the mean energy of the middle 80% of its filled states, over all its element's atoms, and its marks are the means around their 10% and 90% points. Its count includes its share of the bonds, so a formally empty shell has one too.", "In our tests against measurement (in arXiv:1505.05245 and arXiv:2007.11150), r²SCAN put the d states of Zn and Cd 1.6 to 3.2 eV too high.", "Energies are from the valence-band top, and states are counted down to −17 eV. A shell may have gaps between its marks, so its centre is a mean and needn't be a level. Weight in a distant band can pull a mark far out, and the centre too.", "The shares of the highest filled and the lowest empty state are means over any states that are degenerate with them. Those within 0.3 eV can differ, since a flatter band nearby can outweigh that state.", "The empty d shell of Cs isn't projected on, so the other atoms' shares take in part of that weight.", "These states are calculated without spin–orbit coupling, which would split Cs 5p and I 5p.", "The remaining notes are on the crystal's structure and ground state.", "The gap of a halide in r²SCAN+rVV10 is typically 25 to 35% too narrow, by our tests.", "With spin–orbit coupling a gap in r²SCAN+rVV10 is usually too narrow, so it needn't be nearer the real one than the gap without."], "caution": "Some of these results are doubtful; see the notes after them.", "structure": {"cell": {"a": 5.37, "b": 5.866, "c": 18.827}, "sites": [["Cs", "4i", 0, 0, 0.3607], ["Cd", "2a", 0, 0, 0], ["I", "2d", 0.5, 0, 0.5], ["I", "4i", 0, 0, 0.158], ["Cl", "2b", 0, 0.5, 0.5]], "relaxed_in": "r²SCAN+rVV10", "starting_structure": "a calculated one from the Alexandria database"}, "values": {"filled_shells": {"Cs 5p": {"electrons_per_atom": 6.0, "centre_eV": -6.96, "lower_mark_eV": -7.0, "upper_mark_eV": -6.9}, "Cd 4d": {"electrons_per_atom": 10.0, "centre_eV": -7.47, "lower_mark_eV": -7.7, "upper_mark_eV": -7.3}, "I 5p": {"electrons_per_atom": 5.7, "centre_eV": -0.8, "lower_mark_eV": -2.4, "upper_mark_eV": -0.2}, "Cl 3p": {"electrons_per_atom": 5.7, "centre_eV": -1.74, "lower_mark_eV": -3.5, "upper_mark_eV": -0.5}}, "shares_within_0.3_eV_of_the_valence_band_top_percent": {"I 5p": 94, "Cl 3p": 3, "Cd 4d": 1, "the rest": 2}, "shares_within_0.3_eV_of_the_conduction_band_bottom_percent": {"I 5p": 27, "Cl 3p": 1, "the rest": 72}, "shares_of_the_highest_filled_state_percent": {"I 5p": 93, "Cd 4d": 4, "Cl 3p": 2, "the rest": 2}, "shares_of_the_lowest_empty_state_percent": {"I 5p": 26, "the rest": 74}}, "ground_state": {"method": "r²SCAN+rVV10", "program": "our DFT code", "energy_above_hull_meV_per_atom": 30, "magnetic_order": "none"}, "repeats": [{"of": "the analysis of the shells", "report": ["Our own script projected VASP's r²SCAN+rVV10 states of our DFT code's structure on free atoms' orbitals, made orthogonal by Löwdin's method, so counts and shares are approximate.", "Filled states per atom, of the shells that this analysis covers, with their centre, and in brackets their mean energies around the 10% and the 90% mark: Cs 5p, 6.0 electrons at −6.96 eV (−7.05 to −6.89); Cd 4d, 10.0 electrons at −7.41 eV (−7.61 to −7.25); I 5p, 5.7 electrons at −0.81 eV (−2.39 to −0.19); Cl 3p, 5.7 electrons at −1.75 eV (−3.49 to −0.56).", "Energies are from the valence-band top, and states are counted down to −17 eV. A shell may have gaps between its marks, and a little weight in a distant band can pull either one far out.", "The highest energy at which Cs 5p holds most of the states is −6.85 eV, and the next band begins 2.40 eV above that."]}, {"of": "the analysis of the band edges", "report": ["Our own script projected VASP's r²SCAN+rVV10 states of our DFT code's structure on free atoms' orbitals, made orthogonal by Löwdin's method, so counts and shares are approximate.", "States within 0.3 eV of the valence-band top: 94% I 5p, 3% Cl 3p and 1% Cd 4d. The highest filled state itself is 92% I 5p, 4% Cd 4d and 2% Cl 3p.", "States within 0.3 eV of the conduction-band bottom: 27% I 5p, 1% Cl 3p and 72% in other orbitals. The lowest empty state itself is 25% I 5p and 74% in other orbitals.", "The analysis covers only Cd 4d, I 5p and Cl 3p, so any other shell, such as the s of Cs and Cd, counts among the other orbitals, however large its part."]}], "notes_on_the_results": {"notes": ["The highest energy at which Cs 5p holds most of the states is −6.85 eV, and the next band begins 2.40 eV above that.", "The rest of the states lies in shells that aren't named, such as most elements' outer s, or in no orbital, as between the atoms. At the conduction-band bottom it is so large that the named shells are a poor description. Most metals' empty p shells aren't projected on, so their neighbours' counts and shares take in part of that weight."]}, "run_times": {"this_property": ["Our DFT code, r²SCAN+rVV10 single point with density of states (7 atoms, 5×5×5 k-mesh, 11×11×11 k-mesh for the density of states): 40 s on 16 vCPUs (Intel Xeon)."]}}